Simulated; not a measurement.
{"formula": "Mg5Ga4Al", "space_group": "P4/mmm", "property": "electric field gradients and quadrupole couplings", "method": {"name": "r²SCAN", "program": "dft", "known_error": "In our tests on 74 crystals, 83 quadrupole couplings of various elements lay typically 10% from the measured ones, and within 25% four times in five, though small ones can be far off."}, "notes": ["The gradients are for atoms at rest. Vzz is the tensor's principal value of largest size. A coupling is the size of eQVzz/h, for the isotope's tabulated quadrupole moment Q (Stone, IAEA, INDC(NDS)-0833, 2021). A site's number counts its element's sites in the structure's order."], "caution": "Some of these results are doubtful; see the notes after them.", "values": {"sites": {"Mg1": {"Vzz_1e21_V_per_m2": 0.06, "asymmetry": 0.0, "isotope": "25Mg", "quadrupole_coupling_size_MHz": 0.303, "highest_NQR_line_MHz": 0.091}, "Mg2": {"Vzz_1e21_V_per_m2": 0.08, "asymmetry": 0.0, "isotope": "25Mg", "quadrupole_coupling_size_MHz": 0.384, "highest_NQR_line_MHz": 0.115}, "Mg3": {"Vzz_1e21_V_per_m2": -0.04}, "Ga1": {"Vzz_1e21_V_per_m2": -3.42, "asymmetry": 0.0, "isotope": "69Ga", "quadrupole_coupling_size_MHz": 14.1, "highest_NQR_line_MHz": 7.06}, "Ga2": {"Vzz_1e21_V_per_m2": -3.45, "asymmetry": 0.0, "isotope": "69Ga", "quadrupole_coupling_size_MHz": 14.3, "highest_NQR_line_MHz": 7.13}, "Al": {"Vzz_1e21_V_per_m2": -0.51, "asymmetry": 0.0, "Vzz_axis": "along c", "isotope": "27Al", "quadrupole_coupling_size_MHz": 1.83, "highest_NQR_line_MHz": 0.548}}}, "structure": {"cell": {"a": 2.993, "c": 20.624}, "sites": [["Mg", "1a", 0, 0, 0], ["Mg", "2g", 0, 0, 0.1978], ["Mg", "2g", 0, 0, 0.3964], ["Ga", "2h", 0.5, 0.5, 0.0989], ["Ga", "2h", 0.5, 0.5, 0.297], ["Al", "1d", 0.5, 0.5, 0.5]], "relaxed_in": "r²SCAN", "starting_structure": "a calculated one from the Alexandria database"}, "ground_state": {"method": "r²SCAN", "program": "dft", "energy_above_hull_meV_per_atom": 51, "magnetic_order": "none"}, "notes_on_the_results": {"notes": ["At Al, a coarser mesh of k-points changes the gradient by 10%.", "By Löwdin's projections, Al's p orbital along the axis of Vzz holds 1.13 electrons, and the two across it 0.85 each on average. These counts move charge from anions to cations, so they compare only between sites with like neighbours, and to about 0.03 electron. In our tests such counts followed large changes of a gradient, but not always those of about 10%.", "At Mg1, Mg2, Mg3, Ga1 and Ga2, a coarser mesh of k-points may change the gradient by up to a quarter, or by 0.04 × 10²¹ V/m² where it is small.", "At Mg3 the asymmetry comes out as 0.00, and 25Mg's coupling and highest NQR line as 0.188 and 0.056 MHz. Only Vzz is given as a value, and it shows only that the gradient is near zero, since in a metal so small a one may be mostly the k-mesh's noise.", "The remaining notes are on the crystal's structure and ground state.", "The crystal's relaxation moved far from the starting structure."]}, "run_times": {"this_property": ["r²SCAN single point with electric field gradients (10 atoms, 2,166 k-points): 14 s on 16 vCPUs (AMD EPYC).", "r²SCAN single point with electric field gradients (10 atoms, 968 k-points): 33 s on 4 vCPUs (AMD EPYC).", "r²SCAN single point (10 atoms, 512 k-points): 22 s on 4 vCPUs (AMD EPYC).", "Together these used 7.4 vCPU-minutes."]}}